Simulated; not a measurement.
{"formula": "Sr4In3Ga", "space_group": "Pmm2", "property": "electric field gradients and quadrupole couplings", "method": {"name": "r²SCAN", "program": "dft", "known_error": "In our tests on 74 crystals, 83 quadrupole couplings of various elements lay typically 10% from the measured ones, and within 25% four times in five, though small ones can be far off."}, "notes": ["The gradients are for atoms at rest. Vzz is the tensor's principal value of largest size. A coupling is the size of eQVzz/h, for the isotope's tabulated quadrupole moment Q (Stone, IAEA, INDC(NDS)-0833, 2021). A site's number counts its element's sites in the structure's order.", "Spin–orbit coupling is left out, which can move the gradients at and beside In. In our tests it moved some heavy elements' by next to nothing, and Bi's in Bi₂Se₃ by over half."], "structure": {"cell": {"a": 4.451, "b": 4.868, "c": 12.659}, "sites": [["Sr", "1a", 0, 0, 0], ["Sr", "1b", 0, 0.5, 0.282], ["Sr", "1c", 0.5, 0, 0.4947], ["Sr", "1d", 0.5, 0.5, 0.7941], ["In", "1a", 0, 0, 0.7145], ["In", "1b", 0, 0.5, 0.5724], ["In", "1c", 0.5, 0, 0.2078], ["Ga", "1d", 0.5, 0.5, 0.072]], "relaxed_in": "r²SCAN", "starting_structure": "a calculated one from the Alexandria database"}, "values": {"sites": {"Sr1": {"Vzz_1e21_V_per_m2": 2.34, "asymmetry": 0.34, "isotope": "87Sr", "quadrupole_coupling_size_MHz": 17.2, "highest_NQR_line_MHz": 2.84}, "Sr2": {"Vzz_1e21_V_per_m2": 1.91, "asymmetry": 0.28, "isotope": "87Sr", "quadrupole_coupling_size_MHz": 14.1, "highest_NQR_line_MHz": 2.33}, "Sr3": {"Vzz_1e21_V_per_m2": 2.0, "asymmetry": 0.02, "isotope": "87Sr", "quadrupole_coupling_size_MHz": 14.7, "highest_NQR_line_MHz": 2.46}, "Sr4": {"Vzz_1e21_V_per_m2": 2.03, "asymmetry": 0.02, "isotope": "87Sr", "quadrupole_coupling_size_MHz": 15.0, "highest_NQR_line_MHz": 2.5}, "In1": {"Vzz_1e21_V_per_m2": 12.2, "asymmetry": 0.22, "isotope": "115In", "quadrupole_coupling_size_MHz": 227, "highest_NQR_line_MHz": 37.8}, "In2": {"Vzz_1e21_V_per_m2": 12.1, "asymmetry": 0.17, "isotope": "115In", "quadrupole_coupling_size_MHz": 225, "highest_NQR_line_MHz": 37.4}, "In3": {"Vzz_1e21_V_per_m2": 9.53, "asymmetry": 0.43, "isotope": "115In", "quadrupole_coupling_size_MHz": 178, "highest_NQR_line_MHz": 29.2}, "Ga": {"Vzz_1e21_V_per_m2": 5.47, "asymmetry": 0.41, "Vzz_axis": "along a", "isotope": "69Ga", "quadrupole_coupling_size_MHz": 22.6, "highest_NQR_line_MHz": 11.6}}}, "ground_state": {"method": "r²SCAN", "program": "dft", "energy_above_hull_meV_per_atom": 23, "magnetic_order": "none"}, "notes_on_the_results": {"notes": ["By Löwdin's projections, Ga's p orbital along the axis of Vzz holds 0.72 electrons, and the two across it 0.80 each on average. These counts move charge from anions to cations, so they compare only between sites with like neighbours, and to about 0.03 electron. In our tests an imbalance of under 0.2 electron followed the gradient poorly.", "At Sr1, Sr2, Sr3, Sr4, In1, In2 and In3, a coarser mesh of k-points may change the gradient by up to a quarter, or by 0.04 × 10²¹ V/m² where it is small."]}, "run_times": {"this_property": ["r²SCAN single point with electric field gradients, 2 runs (8 atoms): 21 s (704 k-points) and 33 s (1,430 k-points) on 16 vCPUs (AMD EPYC).", "r²SCAN single point (8 atoms, 336 k-points): 51 s on 4 vCPUs (AMD EPYC).", "Together these used 18 vCPU-minutes."]}}